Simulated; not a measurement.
{"step": "H in the N vacancy → the vacancy + H on a nearby anion, in a cell of charge +2", "site": "a vacancy of N", "place": "2.3 Å into the amorphous Si₃N₄ from interface 2, the N face, (000-1), of Al₀.₂₅Ga₀.₇₅N under Si₃N₄", "stack": "Si₃N₄ on the polar faces of Al₀.₂₅Ga₀.₇₅N", "series": ["the step H in the N vacancy → the vacancy + H on a nearby anion, in a cell of charge +2, at the N vacancy of amorphous Si₃N₄ in a stack of Si₃N₄ on the polar faces of Al₀.₂₅Ga₀.₇₅N, by its depth at interface 2, the N face, (000-1), of Al₀.₂₅Ga₀.₇₅N under Si₃N₄", "H in the N vacancy → the vacancy + H on a nearby anion, in a cell of charge +2, at the vacancy that N256 leaves in a stack of Si₃N₄ on the polar faces of Al₀.₂₅Ga₀.₇₅N, and in stacks of the same bonding, by the channel's share of Al"], "model": "The clean cell has 292 atoms and is 11.5 × 11.5 Å in the plane. It repeats 12 Å of Al₀.₂₅Ga₀.₇₅N and 11 Å of amorphous Si₃N₄, with no vacuum. In the plane the Al₀.₂₅Ga₀.₇₅N has r²SCAN's lattice constant of GaN (a = 3.184 Å). About a quarter of each plane's cations are Al, at random, but its band edges are an ordered alloy's. The film is one small network of about 3.0 g/cm³, which stands in for the glass. 10% of its atoms are H, which its band edges and permittivity leave out. Interface 1 has ten Ga–N and three Al–N bonds to the film. Interface 2 has seven N–Si bonds to the film, with three threefold N atoms left unbonded to it. Both faces' bonding was chosen by counting electrons, to fill every bond and to offset the crystal's polarisation. In r²SCAN the highest filled level, which lies mostly on N in the film, is 0.5 eV over the channel's valence edge. The cell has one twofold N atom, five fourfold N atoms and one fivefold Si atom. The cell has the bonds of a model of Si₃N₄ on the polar faces of GaN. That is one of 48 networks that were annealed by switching bonds under a model of springs, with 21 H atoms on chosen sorts of site. The learned potential PET-MAD relaxed the lowest, and r²SCAN chose among eight for a low energy, a clean gap, a small field in the channel and a usual density. The cell was aged until 47 anneals and pushes with PET-MAD proposed nothing that r²SCAN put 0.01 eV lower. r²SCAN then relaxed its atoms and its period. A real interface has many local structures, and this is only one.", "method": "Plane-wave PAW DFT in our DFT code, with waves that fade out about a cutoff of 510 eV and end at 561, the one k-point (¼, ¼, ¼) and 0.01 eV of Gaussian smearing. A model of springs sketched routes for this step, with its possible partners and the sides from which they meet. A learned potential followed those, and proposed 4 routes. The meta-GGA r²SCAN took a single point at each one's top, and relaxed the ends of each, with all atoms free in a fixed lattice. It ran a climbing-image nudged elastic band of five inner images on 2 of them, and the one with about the lowest top is given, with a preference for the named bonds and for low ends. The screened hybrid HSE06 then relaxed that route's ends and band again. The values in the double range-separated hybrid HISS are single points on HSE06's structures. A charge's periodic images are removed by this study's own solution of Komsa and Pasquarello's model for layered dielectrics. A band edge is the bulk's in the same functional, lined up by the potential in its layer. Every functional's start, top and end were solved with a search for lower electronic states. This is one step at one site of one model, and another mechanism can be lower. The energies have no vibrations, tunnelling or temperature.", "known_errors": "Against 10 measured activation energies of H₂'s reaction with dangling bonds and of the H's loss, with zero-point terms, HSE06 was 0.35 eV off on average (16% of their size). That missed our marks, but beat predicting no change between like cases. The others' mean misses were: HISS 0.36 eV (17%), r²SCAN 0.39 eV (18%). At the Si and Ge of a channel, its barriers counted from H₂ in the gas were on average 0.33 eV too low (21%), and its energies to free an H atom 0.48 eV too high (18%). Some of the measured barriers count from H₂ dissolved in the oxide, which could move that first error by 0.1 eV (6%) either way. Those are all in Si, SiGe, SiC or SiO₂, and no other material's, passivant's or step's energy was checked. In 162 cases drawn at random, a wider search from another seed found a top over 0.1 eV lower in r²SCAN for 11, by up to 1.05 eV (65% of its barrier). In 124 cases, VASP's r²SCAN barrier on the same structures differed by 0.01 eV on average (0.9%).", "notes": ["In HSE06, HISS and r²SCAN the top has spin or a change of bonds elsewhere in the stack. Its energy then depends on this thin cell, so no barrier or reaction energy uses it.", "In r²SCAN the start has spin or a change of bonds elsewhere in the stack. Its energy then depends on this thin cell, so no barrier or reaction energy uses it.", "In r²SCAN the end has spin or a change of bonds elsewhere in the stack. Its energy then depends on this thin cell, so no barrier or reaction energy uses it."], "conventions": "The reaction energy is the end's less the start's. Each is this route's own local minimum, with the reactants or the products side by side, and their lowest form can lie well under it. Atoms keep their numbers in the clean stack, but for added ones and the site's own H, which follow those, and z runs across the layers. Each near atom is given in one periodic image, so a bond may cross the cell's edge. An IAO charge is an atom's charge in our DFT code's intrinsic atomic orbitals. This thin cell's gap is wider than the bulk's, so it can hold a carrier on atoms that it would leave in a thick layer.", "bonds_in_HSE06": {"broken": ["Si196–H293"], "formed": ["N263–H293"]}, "reaction_energy_eV": {"HSE06": 2.15, "HISS": 2.37}, "agreement_of_the_functionals": {"all_give_the_reaction_energy_one_sign": true}, "paths": {"HSE06": {"distance_along_it_angstrom": [0.0, 0.62, 1.23, 1.91, 2.32, 2.77, 3.13], "uncorrected_energy_eV": [0.0, 0.25, 1.27, 3.45, 2.76, 2.25, 2.15], "lengths_angstrom": {"Si196–H293": [1.48, 1.5, 1.55, 1.66, 1.94, 2.22, 2.3], "Si222–H293": [2.72, 2.46, 2.27, 2.1, 2.16, 2.33, 2.4], "N263–H293": [2.49, 2.29, 1.97, 1.28, 1.04, 1.02, 1.01]}}, "r²SCAN": {"distance_along_it_angstrom": [0.0, 0.58, 1.25, 1.91, 2.38, 2.76, 3.16], "uncorrected_energy_eV": [0.0, 0.21, 1.38, 3.42, 2.7, 2.32, 2.22], "lengths_angstrom": {"Si196–H293": [1.48, 1.5, 1.54, 1.67, 2.0, 2.23, 2.3], "Si222–H293": [2.72, 2.48, 2.26, 2.11, 2.2, 2.32, 2.4], "N263–H293": [2.49, 2.31, 1.93, 1.27, 1.03, 1.02, 1.02]}}}, "hydrogen's_vibrations_in_r²SCAN": {"moving_atoms_with_all_others_held": ["H293"], "harmonic_modes_per_cm": {"start": [824, 1046, 2149], "top": ["1458i", 1106, 1731], "end": [838, 1083, 3362]}, "zero_point_energy_to_add_eV": {"barrier": {"H": -0.073, "D": -0.052}, "reverse_barrier": {"H": -0.152, "D": -0.107}, "reaction_energy": {"H": 0.078, "D": 0.055}}}, "electrons_in_HSE06": {"gap of Al₀.₂₅Ga₀.₇₅N, eV": 3.72, "start": {"iao_charges": {"H293": -0.21, "Si216": 1.48, "Si196": 1.29, "Si222": 1.49, "N263": -1.11}, "localised orbitals over the valence edge of Al₀.₂₅Ga₀.₇₅N": [{"eV": 4.05, "spin": "both", "filling": 0.0, "largest_shares": {"Si216": 0.2, "N268": 0.04, "N171": 0.04, "Si221": 0.03}}]}, "top": {"iao_charges": {"H293": 0.16, "Si216": 1.49, "Si196": 0.91, "Si222": 1.47, "N263": -1.01}}, "end": {"iao_charges": {"H293": 0.29, "Si216": 1.48, "Si196": 0.71, "Si222": 1.47, "N263": -0.92}, "localised orbitals over the valence edge of Al₀.₂₅Ga₀.₇₅N": [{"eV": 1.12, "spin": "both", "filling": 1.0, "largest_shares": {"Si196": 0.4, "H164": 0.08, "N12": 0.07, "N268": 0.07}}, {"eV": 4.0, "spin": "both", "filling": 0.0, "largest_shares": {"Si216": 0.29, "N171": 0.05, "N268": 0.05}}]}}, "ends_in_HSE06": {"start": [{"atom": "H293", "bonds_angstrom": {"Si196": 1.484}}, {"atom": "Si216", "bonds_angstrom": {"N265": 1.735, "N292": 1.735, "N171": 1.752, "N268": 1.861}, "bond_angles_degrees": [83.3, 91.8, 92.8, 98.0, 158.5, 161.6]}, {"atom": "Si196", "bonds_angstrom": {"H293": 1.484, "N12": 1.704, "N263": 1.734, "N249": 1.736}, "bond_angles_degrees": [101.0, 105.5, 107.3, 110.8, 114.7, 116.2]}, {"atom": "Si222", "bonds_angstrom": {"N268": 1.695, "N271": 1.748, "N263": 1.765, "N237": 1.795}, "bond_angles_degrees": [83.9, 91.3, 108.4, 117.6, 122.6, 127.6]}, {"atom": "N263", "bonds_angstrom": {"Si196": 1.734, "Si222": 1.765, "Si204": 1.868}, "bond_angles_degrees": [95.6, 104.3, 149.7]}], "end": [{"atom": "H293", "bonds_angstrom": {"N263": 1.014}}, {"atom": "Si216", "bonds_angstrom": {"N292": 1.728, "N265": 1.736, "N171": 1.76, "N268": 1.889}, "bond_angles_degrees": [83.1, 91.1, 92.9, 97.6, 157.5, 165.4]}, {"atom": "Si196", "bonds_angstrom": {"N12": 1.755, "N249": 1.789, "N263": 2.053}, "bond_angles_degrees": [100.1, 103.4, 105.1]}, {"atom": "Si222", "bonds_angstrom": {"N268": 1.687, "N271": 1.734, "N263": 1.811, "N237": 1.82}, "bond_angles_degrees": [81.8, 91.7, 112.4, 116.2, 120.0, 124.0]}, {"atom": "N263", "bonds_angstrom": {"H293": 1.014, "Si222": 1.811, "Si204": 1.953, "Si196": 2.053}, "bond_angles_degrees": [90.9, 92.7, 95.9, 107.1, 113.6, 154.7]}]}, "near_atoms_in_HSE06_angstrom": {"start": {"H293": [-1.5, 0.63, -0.08], "N263": [0.94, 0.82, -0.51], "Si196": [-0.42, 1.61, 0.22], "H163": [0.47, -1.28, 0.88], "Si222": [0.33, 0.2, -2.04], "N11": [0.44, -1.35, 1.89], "N12": [-0.39, 1.75, 1.91], "Ga24": [-0.88, -0.05, 2.52], "H164": [-2.6, -0.49, 0.85], "H161": [2.52, 0.99, 1.01], "N268": [-0.99, 1.15, -2.51], "N271": [0.39, -1.44, -2.63], "Si204": [2.74, 0.85, -1.03], "N249": [-0.87, 3.11, -0.53], "N6": [-2.66, -0.5, 1.87], "N237": [2.0, 0.51, -2.62], "Ga27": [2.2, -0.76, 2.52], "N14": [2.7, 1.03, 1.99], "Ga19": [1.37, 2.38, 2.5], "Si220": [-1.21, 2.8, -2.15], "N173": [3.67, -0.49, -0.7], "Si212": [1.98, -1.14, -3.29], "H184": [2.6, 3.04, -0.37], "Si216": [-2.8, 0.95, -2.89], "N183": [3.38, 2.5, -0.77], "Ga17": [-1.87, 2.98, 2.49], "N265": [-2.49, -0.48, -3.84], "N292": [-2.87, 2.63, -2.48]}, "top, those over 0.1 Å from the start": {"H293": [0.0, 0.0, 0.0], "Si196": [-0.61, 1.53, 0.22], "H163": [0.46, -1.42, 0.91]}, "end, those over 0.1 Å from the start": {"H293": [0.97, 0.01, 0.27], "N263": [0.99, 0.73, -0.45], "Si196": [-0.81, 1.47, 0.19], "H163": [0.35, -1.48, 0.89], "H161": [2.64, 1.03, 0.97], "N268": [-0.93, 1.2, -2.59], "Si204": [2.83, 0.86, -1.08]}}, "other_routes_in_r²SCAN": ["Its top lies 0.03 eV over the given one's."], "run_times": ["r²SCAN relaxation in our DFT code (292 atoms): 58 s on 16 vCPUs (AMD EPYC).", "r²SCAN single point with a search for lower states in our DFT code, 4 runs (292 atoms): 137 to 366 s each on 16 vCPUs (AMD EPYC, Intel Xeon).", "sketches of the reaction's routes from a model of springs: 5 s on 2 vCPUs (AMD EPYC).", "searches for saddles and their ends with a learned potential, and not DFT (292 atoms): 54 s on one shared H100.", "r²SCAN single point in our DFT code, 4 runs (292 atoms): 37 to 68 s each on 16 vCPUs (AMD EPYC, Intel Xeon, Intel Xeon 6975P-C).", "r²SCAN relaxation of a reaction's end in our DFT code, 8 runs (292 atoms): 83 to 361 s each on 16 vCPUs (AMD EPYC, AMD EPYC 9755, Intel Xeon, Intel Xeon 6975P-C).", "r²SCAN elastic band in our DFT code, 2 runs (292 atoms): 848 to 1,139 s each on 16 vCPUs (AMD EPYC, Intel Xeon 6975P-C).", "HSE06 relaxation in our DFT code (292 atoms): 342 s on 16 vCPUs (AMD EPYC).", "HSE06 single point with a search for lower states in our DFT code (292 atoms): 37 s on one H200.", "HSE06 relaxation of a reaction's end in our DFT code, 2 runs (292 atoms): 344 to 352 s each on 16 vCPUs (AMD EPYC).", "HSE06 elastic band in our DFT code (292 atoms): 2,376 s on 32 vCPUs (AMD EPYC).", "HSE06 single point with a search for lower states in our DFT code, 3 runs (292 atoms): 774 to 876 s each on 32 vCPUs (AMD EPYC).", "HISS single point with a search for lower states in our DFT code, 3 runs (292 atoms): 674 to 1,428 s each on 32 vCPUs (AMD EPYC, Intel Xeon).", "HISS single point with a search for lower states in our DFT code (292 atoms): 59 s on one H200.", "r²SCAN displacements of hydrogen in our DFT code, 3 runs (292 atoms): 139 to 517 s each on 16 vCPUs (AMD EPYC, Intel Xeon)."]}